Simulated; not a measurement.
{"guest": "As", "face": "Ti(0001)", "about": "As in place of Ti, from the face inwards. That bears on whether it gathers at the face of a growing film of Ti, or is buried in it.", "method": "Plane-wave PAW DFT in VASP 6.6.1, with its usual datasets at 450 eV. rev-vdW-DF2 made the structures, from the proposals of the learned potential PET-MAD. RPBE, BEEF-vdW and r²SCAN+rVV10 are single points on those, with all lengths scaled to each one's own lattice. The face is an ideal one, in a small cell with no other defect, and energies are electronic unless they say otherwise. The slab is Ti42, 11.5 Å thick with its lowest 14 atoms held, in a cell of 0.51 nm² by 25 Å. Its k-mesh is 3×3 for structures and 5×5 for energies, which are extrapolated from a Gaussian smearing of 0.2 eV, and have a dipole correction. The slab's runs have no spin, and each state was tested for a magnet from one start in rev-vdW-DF2. Against rev-vdW-DF2's, lengths are +1.8% in RPBE, +0.7% in BEEF-vdW, +0.6% in r²SCAN+rVV10. The guest is counted from AsH3 less 3/2 H2, in the gas, and the atom that it replaces from solid Ti.", "search": "One Ti atom was replaced in each of 3 of its planes. At each site, PET-MAD relaxed 32 starts up to 1.5 Å off the site, and DFT the lowest one or two that stayed within 2.4 Å of it and left the other atoms on theirs. Any structure in which whole planes of the film had slid was set aside, even if lower, since these values are for the unfaulted film. The guest may be lower between the atoms, on top of the face, or where a neighbour has filled the site, none of which is sought here, and nor is any barrier.", "known_errors": ["Our check against measurements, mostly quoted ones, had only lone atoms in pure metals, with no halogen and only two on a lattice site. It added the interstitials' zero-point energies. For the deepest H's energy against the enthalpy of solution in the bulk, in 14 cases (H), rev-vdW-DF2 was off by a mean 0.11 eV (24% of their mean size), and by 21% in the changes between them, which met our mark. The first figure is 42% in RPBE, 52% in BEEF-vdW and 23% in r²SCAN+rVV10. For the face's state against the deepest, beside the enthalpy of segregation, in 15 cases (C, S, Si and H), rev-vdW-DF2 was off by a mean 0.29 eV (23% of their mean size), and by 56% in the changes between them, which missed our mark. The first figure is 25% in RPBE, 25% in BEEF-vdW and 30% in r²SCAN+rVV10. Those on a lattice site were off by 0.70 eV (50%) and 0.75 eV (79%), against measurements that we had marked beforehand as weak.", "In random samples, the differences between a case's states and tops moved by a mean 0.01 eV (1% of their mean size) and at most 0.10 eV, in 174 cases, with two more k-points each way in rev-vdW-DF2. Lone atoms' formation energies then moved by a mean 0.01 eV (1% of their mean size) and at most 0.14 eV, in 171 cases. The Bader charges' grid wasn't tested.", "Our DFT code, a second code with its own datasets, differed on the energies between states and tops by a mean 0.02 eV (1% of their mean size) and at most 0.14 eV, in 122 cases, and in r²SCAN+rVV10 by a mean 0.02 eV (1% of their mean size) and at most 0.15 eV, in 122 cases. It didn't repeat the formation energies.", "On lattice sites, a larger slab moved those differences in rev-vdW-DF2 by a mean 0.11 eV (13% of their mean size) and at most 0.53 eV, in 18 cases, and the formation energies by a mean 0.09 eV (5% of their mean size) and at most 0.59 eV, in 20 cases.", "Between the atoms, a larger slab moved those differences in rev-vdW-DF2 by a mean 0.08 eV (4% of their mean size) and at most 0.37 eV, in 9 cases, and the formation energies by a mean 0.05 eV (4% of their mean size) and at most 0.20 eV, in 9 cases.", "With three times the starts, on the same potential, 1 of 119 states and 1 of 15 tops were new or over 0.05 eV lower."], "sites": [{"site_under_the_outermost_atoms_Å": 0.0, "the_guest_lies": "in the site", "formation_energy_eV": {"rev-vdW-DF2": -3.72, "RPBE": -3.11, "BEEF-vdW": -3.51, "r²SCAN+rVV10": -3.86, "range": "0.75 eV, 21% of their mean size", "signs": "agree"}, "energy_over_that_at_4.5_Å_eV": {"rev-vdW-DF2": -1.0, "RPBE": -1.15, "BEEF-vdW": -1.13, "r²SCAN+rVV10": -1.21, "range": "0.21 eV, 19% of their mean size", "signs": "agree"}, "in_rev-vdW-DF2": {"move_off_the_site_Å": 0.22, "height_over_the_clean_face's_outermost_atoms_Å": 0.22, "nearest_neighbours_Å": {"Ti": [2.85, 2.85, 2.85, 2.87, 2.87, 2.87, 2.89, 2.89, 2.89]}, "bader_charge_e": -1.46, "largest_move_of_a_film_atom_Å": 0.09, "it_and_its_neighbours_Å": "As 0.00 0.00 0.22; Ti -0.52 -2.79 -0.06; Ti 2.68 0.95 -0.06; Ti -2.16 1.84 -0.06; Ti 0.55 2.80 -0.05; Ti 2.15 -1.88 -0.05; Ti -2.70 -0.92 -0.05; Ti -0.52 1.54 -2.16; Ti -1.08 -1.22 -2.16; Ti 1.60 -0.32 -2.16"}}, {"site_under_the_outermost_atoms_Å": 2.2, "the_guest_lies": "in the site", "formation_energy_eV": {"rev-vdW-DF2": -2.37, "RPBE": -1.67, "BEEF-vdW": -2.07, "r²SCAN+rVV10": -2.33, "range": "0.70 eV, 33% of their mean size", "signs": "agree"}, "energy_over_that_at_4.5_Å_eV": {"rev-vdW-DF2": 0.35, "RPBE": 0.29, "BEEF-vdW": 0.31, "r²SCAN+rVV10": 0.32, "range": "0.06 eV, 19% of their mean size", "signs": "agree"}, "in_rev-vdW-DF2": {"move_off_the_site_Å": 0.12, "height_over_the_clean_face's_outermost_atoms_Å": -2.28, "nearest_neighbours_Å": {"Ti": [2.73, 2.73, 2.73, 2.77, 2.77, 2.77, 2.84, 2.84, 2.84, 2.86, 2.86, 2.86]}, "bader_charge_e": -1.64, "largest_move_of_a_film_atom_Å": 0.14, "it_and_its_neighbours_Å": "As 0.00 0.00 -2.28; Ti 1.04 1.17 -0.05; Ti 0.49 -1.48 -0.05; Ti -1.53 0.32 -0.05; Ti 0.57 -1.52 -4.53; Ti 1.03 1.26 -4.53; Ti -1.61 0.27 -4.53; Ti -2.12 1.88 -2.21; Ti 2.69 0.90 -2.21; Ti -0.57 -2.78 -2.21; Ti -2.70 -0.94 -2.17; Ti 2.17 -1.87 -2.17; Ti 0.54 2.81 -2.17"}}, {"site_under_the_outermost_atoms_Å": 4.5, "the_guest_lies": "in the site", "formation_energy_eV": {"rev-vdW-DF2": -2.72, "RPBE": -1.96, "BEEF-vdW": -2.38, "r²SCAN+rVV10": -2.65, "range": "0.76 eV, 31% of their mean size", "signs": "agree"}, "in_rev-vdW-DF2": {"move_off_the_site_Å": 0.02, "height_over_the_clean_face's_outermost_atoms_Å": -4.51, "nearest_neighbours_Å": {"Ti": [2.79, 2.79, 2.79, 2.81, 2.82, 2.82, 2.84, 2.84, 2.84, 2.91, 2.91, 2.91]}, "bader_charge_e": -1.66, "largest_move_of_a_film_atom_Å": 0.23, "it_and_its_neighbours_Å": "As 0.00 0.00 -4.51; Ti -0.34 1.57 -2.23; Ti -1.19 -1.08 -2.23; Ti 1.53 -0.49 -2.23; Ti -0.56 1.52 -6.81; Ti -1.04 -1.25 -6.81; Ti 1.60 -0.28 -6.81; Ti 2.66 0.99 -4.53; Ti -0.48 -2.80 -4.53; Ti -2.19 1.81 -4.53; Ti 2.19 -1.91 -4.60; Ti -2.75 -0.95 -4.60; Ti 0.55 2.86 -4.60"}}], "doubts": ["Some of these results are doubtful; see the notes after them."], "notes_on_the_results": {"doubts": ["The clean slab is 0.02 eV lower with spin in rev-vdW-DF2, with a moment of 5.1 μB. Every method's energy includes that gain, and the structure wasn't relaxed with it.", "The state at 2.2 Å is 0.02 eV lower with spin in rev-vdW-DF2, with a moment of 5.7 μB. Every method's energy includes that gain, and the structure wasn't relaxed with it."]}, "run_times": ["rev-vdW-DF2 single points on a crystal at several volumes in VASP (2 atoms): 539 s on 16 vCPUs (AMD EPYC).", "RPBE single points on a crystal at several volumes in VASP (2 atoms): 63 s on 16 vCPUs (AMD EPYC).", "BEEF-vdW single points on a crystal at several volumes in VASP (2 atoms): 542 s on 16 vCPUs (AMD EPYC).", "r²SCAN+rVV10 single points on a crystal at several volumes in VASP (2 atoms): 160 s on 16 vCPUs (AMD EPYC).", "a search with the learned potential PET-MAD, 4 runs (42 atoms): 29 to 42 s each on 16 vCPUs (AMD EPYC).", "rev-vdW-DF2 relaxation of a slab in VASP, with the learned potential PET-MAD choosing the steps, 5 runs (42 atoms): 1,529 to 2,384 s each on 16 vCPUs (AMD EPYC).", "rev-vdW-DF2 single point on a slab in VASP, with Bader's charges by critic2, 4 runs (42 atoms): 1,126 to 3,262 s each on 16 vCPUs (AMD EPYC, Intel Xeon).", "RPBE, BEEF-vdW and r²SCAN+rVV10 single points on a slab in VASP, 4 runs (42 atoms): 3,354 to 7,223 s each on 16 vCPUs (AMD EPYC, Intel Xeon).", "rev-vdW-DF2 test for spin in VASP, 4 runs (42 atoms): 10,635 to 11,411 s each on 16 vCPUs (AMD EPYC, Intel Xeon).", "rev-vdW-DF2 relaxation of a molecule, and its single points in four functionals, in VASP, 2 runs (2 to 4 atoms): 132 to 254 s each on 16 vCPUs (AMD EPYC)."]}